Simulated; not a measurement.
{"formula": "ThC", "space_group": "Fm-3m", "property": "relaxed structure and ground state", "method": {"name": "rVV10", "program": "VASP 6.6.1", "in_general": "The crystal is relaxed with density functional theory in VASP, a plane-wave PAW code, using rVV10, a nonlocal van der Waals functional, with spin. DFT starts from a learned potential's guess (PET-MAD or PET-OMat) where that lies near the starting structure, and from the starting structure too where the guess goes far. A few collinear magnetic orders are tried wherever a moment survives, and the relaxation keeps the starting symmetry unless such an order lowers it. All this is at 0 K, for perfectly ordered crystals, without zero-point energy, spin–orbit coupling or a Hubbard U. VASP gives the energies, forces and stresses, and our own optimiser moves the atoms and the cell, with the stress corrected for the finite cutoff."}, "notes": ["Thorium has no stable isotope, so this crystal is radioactive."], "values": {"volume_Å3_per_atom": 19.7, "density_g_per_cm3": 10.29, "formation_energy_eV_per_atom": -0.297, "band_gap_eV": 0.0, "magnetic_order": "none"}, "structure": {"cell": {"a": 5.402}, "sites": [["Th", "4a", 0, 0, 0], ["C", "4b", 0.5, 0.5, 0.5]], "relaxed_in": "rVV10", "starting_structure": "a calculated one from the Materials Project", "before_relaxation": {"space_group": "Fm-3m", "cell": {"a": 5.363}, "sites": [["Th", "4a", 0, 0, 0], ["C", "4b", 0.5, 0.5, 0.5]]}}, "notes_on_the_results": {"notes": ["Relaxed ThC: space group Fm-3m, 2 atoms in the primitive cell, 19.70 Å³ per atom, 10.29 g/cm³", "Neighbours: Th has 6 C at 2.70 Å and 12 Th at 3.82 Å [ThC₆ octahedron]. C has 6 Th at 2.70 Å.", "Formation energy: −0.297 eV per atom, from fcc Th (space group Fm-3m) and graphite (space group P6_3/mmc).", "Magnetism: no moments. No lower state came from starting with parallel spins.", "Band gap (rVV10): none, so it is a metal. The density of states at the Fermi level, averaged over about 0.1 eV, is 0.47 per eV per atom."]}, "run_times": {"this_calculation": ["VASP, rVV10 single point, 3 runs (2 atoms, light settings): from 11 s (1,024 k-points) to 23 s (1,024 k-points, spin-polarised) on 16 vCPUs, summing to 49 s.", "The learned potential PET-OMat, finite-difference Hessian to precondition DFT's relaxation, 2 runs (2 atoms): 9 s each on 4 vCPUs (AMD EPYC).", "VASP, rVV10 relaxation, 2 runs (2 atoms, 3 steps): 42 s (14×14×14 k-mesh) and 46 s (11×11×11 k-mesh) on 16 vCPUs (AMD EPYC).", "VASP, rVV10 single point with band energies (2 atoms, 10×10×10 k-mesh, bands at 108 k-points): 18 s on 16 vCPUs (AMD EPYC).", "Together these used 43 vCPU-minutes."]}}